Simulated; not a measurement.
{"material": "amorphous HfSiO₄", "defect": "V in place of Hf", "method": "These results are calculated by density functional theory, in the hybrid HSE06 unless a key names another functional. The film is modelled by 6 periodic cells, with no surface, which were chosen from 8 for a low energy, a wide gap and few dangling bonds. First the learned potential PET-MAD-S 1.6 quenched them from the melt at about 70 K/ps, with springs to keep hot anions from pairing. r²SCAN then aged each by keeping whichever of over 100 local disturbances lowered it, and r²SCAN+rVV10 relaxed it to zero stress. Plain r²SCAN then relaxed its atoms once more. Each site is a random Hf atom of a cell. The film only relaxes about the defect, and isn't melted or annealed with it, so an impurity that was there during growth may be bonded otherwise. Our plane-wave PAW DFT code relaxed each charge at fixed volume and spin, first in r²SCAN (500 eV) from distorted starts and from the neighbouring charges' structures, and then in HSE06 (450 eV) from the best of those, at Γ. Spin–orbit coupling and zero-point motion are left out. Charged cells have Kumagai and Oba's correction, and vertical levels that of Gake et al., both in our own code, with the film's dielectric constants from perturbation theory in r²SCAN, at Γ in one to three of its cells.", "known_error": "In our tests, mostly on vacancies, H and main-group guests in oxides and nitrides, a site's thermodynamic level in HSE06 moved by 0.05 eV in VASP at the same structures (root mean square), by 0.2 in a cell four times as large, and by 0.2 with 60% more starts, which moved a mean of six sites by 0.1. Most hardly moved, and a few by 1 eV or more. Those starts moved HSE06's vertical levels by 0.4 eV, and formation energies in both HSE06 and r²SCAN by 0.2, apart from two sites in Si₃N₄. Where we compared them, HSE06's gaps of such cells lay from about 1.5 eV under measured ones (SiO₂ and AlN) to about 1 over (Nb₂O₅), so whether a level near an edge is in a real film's gap isn't settled.", "check_against_measurements": "In HSE06, eleven vertical levels in amorphous oxides were 0.9 eV from measured absorption, photoemission and detrapping energies (root mean square), which misses our bar of 0.6, though an absorption also has the attraction that these leave out. The error in a change was 1.2 eV, against 2.1 for predicting none. HSE06's thermodynamic levels in two silicate glasses failed against redox potentials in melts: under 80% of pairs were in order, and changes were worse than predicting none. A melt compensates each charge and these cells don't, and the errors follow the defect's charge, by about 1 eV for each unit.", "definitions": "A level is the Fermi level at which two relaxed charges are equal in energy, whatever barrier lies between them. A vertical level keeps the atoms of its first charge, and has no attraction between electron and hole. Each method's edges are its own highest filled and lowest empty levels of the same cell with nothing added. They can be tail states, and they and the film's own traps can lie on the miscoordinated atoms that a fast quench leaves. U is the level at which a charge gains an electron less that at which it loses one. It is given only at sites where every carrier is on or beside the defect, and the spin on the V changes in both steps with no bond between anions made or broken, so its mean needn't be the difference of the mean levels. A carrier counts as spread if under about half of it lies in a sphere of 15 atoms' volume. So small a cell can't hold a shallow, hydrogen-like state. A state with no unpaired electron is spin-restricted. Each method has its own state of each charge, which is the lowest that it found, except that one with a spread carrier has to be 0.7 eV lower to count, and one with a carrier trapped elsewhere 0.5 eV. Charges that weren't tried can be lower, as the film itself can trap further carriers. A bond is any contact within 0.45 Å of the covalent radii's sum that no third atom bridges at over 80°. Formation energies have the Fermi level at the method's own valence edge, and exchange atoms with bcc V and hcp Hf. They leave out what the glass itself gained, where undoing the defect shows a gain. If the V held all the change, its formal valence would be the charge plus 4.", "charges_tried": ["+1", "0", "−1", "−2"], "sites": 6, "levels": [{"charges": "+1/0", "above_valence_edge_in_hse06_ev": {"mean": 1.84, "standard_deviation": 0.43, "sites": 6}, "below_conduction_edge_in_hse06_ev": {"mean": 4.1, "standard_deviation": 0.44, "sites": 6}, "above_valence_edge_by_site_in_hse06_ev": [1.66, 1.11, 2.17, 1.9, 2.33, 1.88], "above_valence_edge_in_r2scan_ev": {"mean": 1.49, "standard_deviation": 0.4, "sites": 6}}, {"charges": "0/−1", "above_valence_edge_in_hse06_ev": {"mean": 3.18, "standard_deviation": 0.5, "sites": 6}, "below_conduction_edge_in_hse06_ev": {"mean": 2.76, "standard_deviation": 0.52, "sites": 6}, "above_valence_edge_by_site_in_hse06_ev": [3.04, 2.63, 3.33, 2.66, 3.9, 3.49], "above_valence_edge_in_r2scan_ev": {"mean": 2.67, "standard_deviation": 0.46, "sites": 6}}, {"charges": "−1/−2", "above_valence_edge_in_hse06_ev": {"mean": 5.02, "standard_deviation": 0.58, "sites": 6}, "below_conduction_edge_in_hse06_ev": {"mean": 0.92, "standard_deviation": 0.58, "sites": 6}, "above_valence_edge_by_site_in_hse06_ev": [4.9, 4.34, 5.53, 4.67, 5.9, 4.8], "above_valence_edge_in_r2scan_ev": {"mean": 4.23, "standard_deviation": 0.56, "sites": 6}}], "vertical_levels": [{"from_charge": "+1", "to_charge": "0", "above_valence_edge_in_hse06_ev": {"mean": 3.19, "standard_deviation": 0.48, "sites": 6}, "below_conduction_edge_in_hse06_ev": {"mean": 2.74, "standard_deviation": 0.48, "sites": 6}, "above_valence_edge_by_site_in_hse06_ev": [2.99, 2.41, 3.77, 3.24, 3.59, 3.17]}, {"from_charge": "0", "to_charge": "+1", "above_valence_edge_in_hse06_ev": {"mean": 0.58, "standard_deviation": 0.41, "sites": 6}, "below_conduction_edge_in_hse06_ev": {"mean": 5.36, "standard_deviation": 0.43, "sites": 6}, "above_valence_edge_by_site_in_hse06_ev": [0.39, -0.09, 0.77, 0.65, 1.15, 0.63], "notes_on_hse06": ["At 1 of the 6 sites it lies within the valence band."]}, {"from_charge": "0", "to_charge": "−1", "above_valence_edge_in_hse06_ev": {"mean": 4.77, "standard_deviation": 0.3, "sites": 6}, "below_conduction_edge_in_hse06_ev": {"mean": 1.17, "standard_deviation": 0.34, "sites": 6}, "above_valence_edge_by_site_in_hse06_ev": [4.56, 4.38, 4.74, 4.68, 5.21, 5.03]}, {"from_charge": "−1", "to_charge": "0", "above_valence_edge_in_hse06_ev": {"mean": 1.78, "standard_deviation": 0.51, "sites": 6}, "below_conduction_edge_in_hse06_ev": {"mean": 4.16, "standard_deviation": 0.53, "sites": 6}, "above_valence_edge_by_site_in_hse06_ev": [1.64, 1.24, 1.98, 1.27, 2.61, 1.91]}, {"from_charge": "−1", "to_charge": "−2", "above_valence_edge_in_hse06_ev": {"mean": 6.05, "standard_deviation": 0.45, "sites": 4}, "below_conduction_edge_in_hse06_ev": {"mean": -0.13, "standard_deviation": 0.51, "sites": 4}, "above_valence_edge_by_site_in_hse06_ev": [6.39, 5.5, null, 5.88, null, 6.44], "notes_on_hse06": ["At 2 of the 6 sites it lies within the conduction band.", "At 2 of the 6 sites there is no value, as a carrier lay away from the defect, the orbital nearest the gap wasn't the defect's, the changed state wasn't found on it, or a calculation failed. The mean leaves such sites out."]}, {"from_charge": "−2", "to_charge": "−1", "above_valence_edge_in_hse06_ev": {"mean": 3.64, "standard_deviation": 0.48, "sites": 6}, "below_conduction_edge_in_hse06_ev": {"mean": 2.29, "standard_deviation": 0.47, "sites": 6}, "above_valence_edge_by_site_in_hse06_ev": [3.46, 3.19, 4.1, 3.45, 4.38, 3.29]}], "u_by_charge_in_hse06_ev": {"0": {"mean": 1.34, "standard_deviation": 0.32, "sites": 6}, "−1": {"mean": 1.85, "standard_deviation": 0.31, "sites": 6}}, "states_in_hse06": [{"charge": "+1", "sites_where_it_is_the_lowest_of_the_charges_tried_somewhere_in_the_gap": 6, "sites_by_unpaired_electrons": {"0": 6}, "bonds_of_the_added_V": {"O": {"mean_number": 5.0, "mean_length_angstrom": 1.82}}, "formation_energy_in_r2scan_ev": {"mean": 2.09, "standard_deviation": 0.7, "sites": 6}}, {"charge": "0", "sites_by_where_its_carriers_lie": {"on or beside the defect": 6}, "sites_where_it_is_the_lowest_of_the_charges_tried_somewhere_in_the_gap": 6, "sites_by_unpaired_electrons": {"1": 6}, "sites_by_element_with_most_spin": {"V": 6}, "spin_on_the_added_V_where_the_state_has_unpaired_electrons": {"mean": 0.96, "standard_deviation": 0.02, "sites": 6}, "bonds_of_the_added_V": {"O": {"mean_number": 5.0, "mean_length_angstrom": 1.89}}, "formation_energy_in_r2scan_ev": {"mean": 3.59, "standard_deviation": 0.61, "sites": 6}}, {"charge": "−1", "sites_by_where_its_carriers_lie": {"on or beside the defect": 6}, "sites_where_it_is_the_lowest_of_the_charges_tried_somewhere_in_the_gap": 6, "sites_by_unpaired_electrons": {"2": 6}, "sites_by_element_with_most_spin": {"V": 6}, "spin_on_the_added_V_where_the_state_has_unpaired_electrons": {"mean": 1.83, "standard_deviation": 0.02, "sites": 6}, "bonds_of_the_added_V": {"O": {"mean_number": 5.3, "mean_length_angstrom": 2.01}}, "formation_energy_in_r2scan_ev": {"mean": 6.25, "standard_deviation": 0.51, "sites": 6}}, {"charge": "−2", "sites_by_where_its_carriers_lie": {"on or beside the defect": 6}, "sites_where_it_is_the_lowest_of_the_charges_tried_somewhere_in_the_gap": 6, "sites_by_unpaired_electrons": {"3": 6}, "sites_by_element_with_most_spin": {"V": 6}, "spin_on_the_added_V_where_the_state_has_unpaired_electrons": {"mean": 2.66, "standard_deviation": 0.04, "sites": 6}, "bonds_of_the_added_V": {"O": {"mean_number": 5.3, "mean_length_angstrom": 2.12}}, "formation_energy_in_r2scan_ev": {"mean": 10.49, "standard_deviation": 0.96, "sites": 6}}], "film": {"cells": 6, "atoms_in_a_cell": {"Hf": 18, "O": 72, "Si": 18}, "atoms_of_all_its_cells_by_number_of_bonds_in_r2scan": {"Hf": {"5": 20, "6": 59, "7": 25, "8": 4}, "O": {"2": 219, "3": 196, "4": 17}, "Si": {"4": 107, "5": 1}}, "density_in_r2scan_rvv10_g_per_cm3": 5.42, "static_dielectric_constant_in_r2scan": 9.19, "electronic_dielectric_constant_in_r2scan": 3.09, "gap_in_hse06_ev": 5.94, "gap_in_r2scan_ev": 4.77, "cells_found_to_trap_one_hole_stably_with_nothing_added_in_hse06": "6 of 6", "level_of_that_hole_above_valence_edge_in_hse06_ev": {"mean": 0.82, "standard_deviation": 0.19, "sites": 6}, "cells_found_to_trap_one_electron_stably_with_nothing_added_in_hse06": "6 of 6", "level_of_that_electron_above_valence_edge_in_hse06_ev": {"mean": 5.36, "standard_deviation": 0.13, "sites": 6}}, "run_times": ["a batch of r²SCAN relaxations in our DFT code, 98 runs (108 atoms): 13 to 1,047 s each on 16 vCPUs (AMD EPYC, Intel Xeon).", "a batch of HSE06 relaxations in our DFT code, 37 runs (108 atoms): 52 to 1,082 s each on 16 vCPUs (AMD EPYC).", "a batch of HSE06 single points in our DFT code, 6 runs (108 atoms): 605 to 746 s each on 16 vCPUs (AMD EPYC)."]}